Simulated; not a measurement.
{"formula": "CaH2P2O7", "space_group": "C2/c", "property": "point defect", "of": {"defect": "Na on Ca's site"}, "method": {"name": "r²SCAN supercell at one k-point, searched from several starting structures in PBEsol, corrected for its size, and set against HSE06's band edges", "program": "VASP 6.6.1, with our DFT code for the band edges and the permittivity, and pydefect 0.10.1 for the correction", "known_error": "Twenty-four acceptors' levels were 0.26 eV from measured ones on average, and mostly too deep, and localised holes were up to 0.8 eV too deep; formation energies were 0.5 eV off for Schottky and Frenkel pairs, nearly all in halides, and a like calculation of neutral oxygen vacancies was 0.8 eV off."}, "notes": ["Charges from +1 to −1 were calculated, in a supercell of 96 atoms whose images lie 10.9 Å apart. There, at one mean-value k-point, away from Γ, VASP relaxed ten defect structures with PBEsol, and then, with r²SCAN, the best at each charge that the defect held. A relaxation stops, often at its first step in the second functional, once it is predicted to gain under 4 meV more in the first or 8 meV in the second, and that gain is counted. One that runs out of steps may have up to 50 meV left. The size correction (after Kumagai and Oba) uses a static permittivity of 5.0 to 7.0 by axis.", "The remaining notes are on the crystal's structure and ground state.", "The gap in r²SCAN is typically 20 to 30% too narrow, by our tests."], "caution": "Some of these results are doubtful; see the notes after them.", "values": {"host_band_gap_eV": 7.7, "stable_charges": [0, -1], "further_charges_may_be_stable": true, "transition_levels": [{"charges": "0/-1", "above_valence_band_eV": 2.45, "below_conduction_band_eV": 5.25, "kind": "hole localised at the defect"}], "formation_energy_with_fermi_level_at_valence_band_top_eV": {"0": 0.91, "-1": 3.36}, "formation_energy_with_fermi_level_in_mid_gap_eV": -0.49, "growth_for_these_energies": {"favours_the_defect": "most", "chemical_potentials_from_elements_at_0_K_eV": {"Na": -3.78, "Ca": -7.88}, "in_equilibrium_with": ["O₂ gas at 1000 K and 1 bar", "solid H₃PO₄ from the Materials Project", "solid Na₂CaP₄O₁₂ from the Materials Project"]}, "unpaired_electrons": {"0": 1, "-1": 0}, "capture_of_a_carrier": {"charge_before": 0, "captures": "electron", "zero_phonon_line_eV": 5.25, "relaxation_energy_eV": 1.78, "mean_phonon_energy_meV": 102, "huang_rhys_factor": 17.5, "classical_barrier_to_nonradiative_capture_eV": 1.7, "emission_peak_if_radiative_eV": 3.47, "emission_width_at_300_K_eV": 1.02}}, "structure": {"cell": {"a": 7.355, "b": 8.094, "c": 9.81, "beta": 100.97}, "sites": [["Ca", "4a", 0, 0, 0], ["H", "8f", 0.2138, 0.293, 0.1509], ["P", "8f", 0.1643, 0.3849, 0.6907], ["O", "4e", 0, 0.5252, 0.25], ["O", "8f", 0.0918, 0.24, 0.6049], ["O", "8f", 0.1949, 0.1728, 0.174], ["O", "8f", 0.2433, 0.0206, 0.8755]], "relaxed_in": "r²SCAN", "starting_structure": "a calculated one from the Materials Project"}, "ground_state": {"method": "r²SCAN", "program": "our DFT code", "energy_above_hull_meV_per_atom": 0, "magnetic_order": "none"}, "notes_on_the_results": {"notes": ["Aligned by the mean electrostatic potential, HSE06's valence-band top lies 0.83 eV below r²SCAN's, and its conduction-band bottom 0.35 eV above r²SCAN's, whose gap is 6.52 eV with the supercell's settings. Unless it is said below, a deep level stays put while those edges move, so its depth changes by that edge's shift.", "At the level (0/−1) the hole is localised on a single O (one with 1 Na and 1 P neighbours). Its energy is taken from the orbital that it empties, in the distorted cell with that orbital filled, since r²SCAN would spread it out, and moves with the valence-band top from r²SCAN to HSE06. It isn't known whether the defect can turn positive, since no starting structure put a second hole into the first one's distortion.", "At a charge of −1, it has 6 O at 2.24 to 2.48 Å, where Ca had 6 O at 2.24 to 2.45 Å. At a charge of 0 the defect has the localised hole. 78% of its orbital is on one O, with 20% in all on two more O nearby. The first O's bond to P, of 1.47 Å, lengthens by 0.10 Å, and its bond to Na, of 2.24 Å, lengthens by 0.16 Å. Another bond of 1.57 Å, between one H and one O, shortens by 0.54 Å. Farther out, one H at 2.58 Å moves most, by 0.52 Å.", "At a charge of 0 the defect can capture an electron from the conduction-band bottom, which frees 5.25 eV. The atoms then move, by 2.4 amu^½ Å in mass-weighted distance, and give 1.78 eV to phonons, so the emission peaks at 3.47 eV. Of that relaxation, 0.45 eV is the correction for the cell's size, mostly for the ions' polarisation beyond it. The motion and its forces are only those within the cell. By the forces that set off that motion, the phonons' mean energy is 102 meV, and so the Huang–Rhys factor is 18. That makes the band 1.00 eV wide at half its height in the cold, and 1.02 eV at 300 K. The two states' parabolas cross 1.7 eV up, which is the classical barrier to capture without light. Any error in HSE06's gap passes into these energies. Stiff modes rule the phonons' mean energy, so the Huang–Rhys factor is a lower bound. The electron is taken from its band's edge, though by this method it first traps itself in this crystal, by 1.49 eV, which would lower the zero-phonon line by as much. In our tests in GaN, this method's emission peaks were 0.15 to 0.9 eV too low.", "By this method a hole also traps itself in the perfect crystal, by 1.43 eV, so no more than the rest of its depth binds it to the defect.", "With the Fermi level at the valence-band top, the formation energy is 2.50 eV at a charge of +1. By these runs that charge is never stable, and in a larger cell the defect may not keep it.", "H₂ and O₂ are taken as no richer than at 1000 K and 1 bar, and all else is at 0 K. With the Fermi level less than 4.34 eV below the conduction-band bottom its energy is below zero, so it would form until it had pushed the Fermi level back.", "Only the nearest neighbours are listed, so longer bonds may be left out. HSE06 often makes so wide a gap too narrow, by a few tenths of an eV or, in the widest, by over 2 eV, so levels may lie further from one edge or both than is given, and one just inside the true gap may be missed. The edges' error also passes into the formation energies of charged states, and of those with a shallow or localised carrier."]}, "run_times": {"this_property": ["Our DFT code, r²SCAN single point (24 atoms, 30 k-points): 14 s on 4 vCPUs (AMD EPYC).", "Our DFT code, HSE06 single point with band energies (24 atoms, 18 k-points, bands at 1 k-point): 42 s on 16 vCPUs (AMD EPYC).", "Our DFT code, r²SCAN single point with band energies (24 atoms, 75 k-points, bands at 4 k-points): 4 s on 16 vCPUs (AMD EPYC).", "Our DFT code, r²SCAN DFPT Γ-point phonons, permittivity and Born charges with their ground state (24 atoms, 30 k-points, further k-points of its own for the field's response): 35 s on 16 vCPUs (AMD EPYC).", "pydefect, finite-size charge corrections, 16 runs: 2 to 3 s each on 4 vCPUs, summing to 34 s.", "Its runs, timed or not, include those on the perfect crystal, and any on an element, but not those behind its hull of competing phases."]}}